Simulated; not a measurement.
{"step": "SiCl2I2* → SiClI2* + Cl*", "face": "TaSi₂(10-12)", "about": "Part of a network of reactions for the thermal atomic layer deposition of TaSi2 on itself. The slab was cut from the crystal at rev-vdW-DF2's lattice (a = 4.800, c = 6.586 Å), and is 7.6 Å thick, with its lowest 52% of atoms held and Si outermost. In rev-vdW-DF2 it had the lowest surface energy of 24 endings of 6 low-index faces that aren't polar, each in its smallest cell, at chemical potentials midway between those of the film's equilibria with its two neighbouring solids. In rev-vdW-DF2's tests of this slab with Cl, CO and an adatom, a finer k-mesh than the energies' moved an energy of adsorption by up to 0.009 eV (0.6%), a wider cell (where the site was the same) by 0.01 eV (0.7%), and more held layers by 0.06 eV (3.8%), where the percentages are of those energies' mean size.", "method": "Plane-wave PAW DFT in our DFT code. rev-vdW-DF2 made the structures and vibrations, from starts that learned potentials proposed, and r²SCAN+rVV10, optB88-vdW and RPBE are single points on those structures. optB88-vdW is close kin to rev-vdW-DF2, so their agreement shows little, and RPBE has no dispersion, so it binds large fragments too weakly. A star marks what is adsorbed. Each fragment is alone in its cell on a clean face, where a film that grows is crowded and rough. Energies are electronic, with no zero-point energy unless they say so. The slab is Ta27Si60, with its lowest 45 atoms held, in a cell of 1.53 nm² by 27.5 Å, with a dipole correction. Its k-mesh is 2×2 shifted for structures and 3×3 shifted for energies, which are extrapolated from a Gaussian smearing of 0.2 eV. Each energy had a search for lower electronic states. rev-vdW-DF2's also tested for a magnet, and the other methods have spin only where it found one. Wavenumbers are with the slab held still, so by the reduced mass the stretch of a bond to one of its atoms is too low, by up to about half where that atom is much the lighter. Reactants and products are each at their lowest found, and apart, from runs that aren't among those timed here. For a metal complex that any cycle doses, a whole silane, H2, O2, O3 and N2O, that is only among the forms in which it lands from the gas. Free molecules and solids were relaxed in rev-vdW-DF2 too, in cells and meshes of their own, and each method has one cutoff for them and the slab. Atoms count as bonded within 1.22 times the sum of their covalent radii plus 0.1 Å, and hollows of different stacking aren't told apart.", "search": "The learned potential PET-MAD began 36 scans and 80 guesses with the bonds half made, and refined the lowest. Another learned potential climbed from 32 copies of the lowest tops. DFT tried 3 of the lowest paths, and a lower one may exist. Moves between sites and conformers are taken to be faster than the step. One calculator jumped between all these structures, which is the likely cause of any warning on its trajectory's energy.", "known_errors": ["Against 15 barriers of small molecules on Ru, Rh, Ir and NiAl, derived from measurements (three are those of functionals that match molecular beams, one of them RPBE), the mean absolute error was 0.41 eV (46% of the mean size) in rev-vdW-DF2, 0.50 (55%) in r²SCAN+rVV10, 0.35 (39%) in optB88-vdW and 0.16 (18%) in RPBE. On average rev-vdW-DF2 put the 7 from the gas 0.56 eV (77%) too low, the 5 splittings on the surface 0.29 eV (31%) too low and the 3 recombinations 0.28 eV (22%) too high. In rev-vdW-DF2, 29 differences between them of over 0.2 eV (0.87 on average) were 58% off, and 86% had the right sign. So rev-vdW-DF2 missed our pass mark (0.2 eV and 25%, with differences under 50% off and 85% right in sign). RPBE met it. Trends between faces are barely tested. No measured case had a halogen, a precursor or a large ligand, or was on Mo or a silicide.", "A random 162 steps were searched again on PET-MAD alone, about three times as hard and from another seed. In rev-vdW-DF2 its top was over 0.1 eV lower (about 14% of a typical barrier) in 24, and that much higher in 11. Only 10 of the lower ones were converged saddles that lead to the products, and those were at most 0.5 eV lower.", "As a test of the program alone, VASP made r²SCAN+rVV10 single points on the same structures for 1099 steps of smaller fragments without spin. Its barriers differed from our DFT code's by a mean 0.004 eV (0.6% of their mean size), and by at most 0.03."], "outcome": "The top is a saddle that was converged on DFT's forces, with a negative curvature along its mode. DFT relaxations from its two sides gave the structures before and after it. Those could stop at 0.05 eV/Å, so either may be a shelf and no true minimum.", "top_above_the_reactants_eV": {"r²SCAN+rVV10": 0.41, "optB88-vdW": 0.34, "RPBE": 0.52}, "top_above_the_free_molecule_eV": {"r²SCAN+rVV10": -0.16, "optB88-vdW": -0.31, "RPBE": 0.91, "signs": "differ, but only by RPBE's"}, "reaction_energy_eV": {"rev-vdW-DF2": -1.4, "r²SCAN+rVV10": -1.41, "optB88-vdW": -1.31, "RPBE": -0.97, "range": "0.44 eV, 35% of their mean size (0.10 eV without RPBE)", "signs": "agree"}, "rates": {"about": "By transition-state theory, at kT/h over the highest in free energy of the top and the two sides, with no tunnelling, diffusion or count of equivalent paths. Where two fragments meet, a constant is per site, and is to be multiplied by both coverages. The adsorbate's atoms vibrate harmonically on a rigid slab, with imaginary modes and those under 50 cm⁻¹ raised to that, which understates the entropy of what is loosely bound.", "°C": [200, 300, 400], "forward": {"rev-vdW-DF2_zero_point_change_to_the_top_eV": -0.01, "rev-vdW-DF2_prefactor_over_the_top_at_300_°C_per_s": "1.7e+12", "log10_rate_constant_per_s": {"rev-vdW-DF2": [8.5, 9.2, 9.6], "r²SCAN+rVV10": [7.9, 8.7, 9.2], "optB88-vdW": [8.7, 9.3, 9.7], "RPBE": [6.8, 7.8, 8.4], "range": [1.9, 1.5, 1.3], "range_without_RPBE": [0.8, 0.6, 0.5]}}, "backward": {"rev-vdW-DF2_zero_point_change_to_the_top_eV": 0.0, "rev-vdW-DF2_prefactor_over_the_top_at_300_°C_per_s": "3.2e+12", "log10_rate_constant_per_s": {"rev-vdW-DF2": [-6.2, -3.0, -0.7], "r²SCAN+rVV10": [-6.9, -3.6, -1.2], "optB88-vdW": [-5.1, -2.1, 0.1], "RPBE": [-3.4, -0.6, 1.4], "range": [3.5, 3.0, 2.6], "range_without_RPBE": [1.8, 1.5, 1.3]}}, "from_the_gas": {"about": "Of an ideal gas that is trapped at every collision, and then either leaves or takes this step, on 15 sites a nm².", "collisions_per_site_and_s_at_10_Pa": [4300.0, 3900.0, 3600.0], "log10_chance_per_collision": {"rev-vdW-DF2": [-2.9, -3.1, -3.3], "r²SCAN+rVV10": [-3.8, -3.9, -3.9], "optB88-vdW": [-2.1, -2.5, -2.8], "RPBE": [-15.1, -13.2, -11.9], "range": [13.0, 10.7, 9.1], "range_without_RPBE": [1.7, 1.4, 1.1]}}}, "in_rev-vdW-DF2": {"apart": {"SiCl2I2*": "I to 1 Ta", "Cl*": "Cl to 1 Si and 1 Ta", "SiClI2*": "Si to 1 Ta; I to 1 Si and 1 Ta"}, "along_the_path": {"before": {"eV_against_the_top_on_the_structures_mesh": -0.33, "parting_Cl1–Si2_Å": 2.05, "bonded": "no bond to the slab"}, "top": {"eV_against_the_top_on_the_structures_mesh": 0.0, "parting_Cl1–Si2_Å": 2.17, "bonded": "Cl to 1 Ta"}, "after": {"eV_against_the_top_on_the_structures_mesh": -1.09, "parting_Cl1–Si2_Å": 3.64, "bonded": "Cl to 1 Si and 1 Ta; Si to 1 Si"}}, "at_the_top": {"bonds_to_the_slab_Å": {"Cl1–Ta(s)": [2.76]}, "own_bonds_Å": {"Cl1–Si2": 2.17, "Si2–Cl3": 2.08, "Si2–I4": 2.48, "Si2–I5": 2.48}, "bader_charge_e": -0.19, "bader_charges_e": {"Cl1": -0.71, "Si2": 1.95, "Cl3": -0.71}, "work_function_eV": {"clean": 4.94, "with_it": 4.97}, "d_band_centre_of_the_bonded_atoms_when_clean_eV": 0.62, "largest_move_of_a_slab_atom_Å": 0.14, "wavenumbers_cm-1": "76i 12 24 30 41 48 66 90 128 137 175 223 388 398 475", "structure_Å": "Cl1 0.00 0.00 2.01; Si2 0.87 -1.74 2.98; Cl3 0.53 -1.11 4.93; I4 -0.52 -3.78 2.80; I5 3.34 -1.94 2.95; Ta(s) -0.36 -0.41 -0.69"}}, "notes": ["SiCl2I2* is taken as it lands from the gas, with no full bond from its Si to the slab. A form with one may be much lower, and may be the one in which it lands on another face.", "In RPBE the reactant lies above the free molecule at this structure, so that method's rates here mean little."], "run_times": ["a search for a fragment's poses with the learned potential PET-MAD (92 atoms): 656 s on 16 vCPUs (AMD EPYC).", "a search for a step's saddles with the learned potential PET-MAD (92 atoms): 5,213 s on 16 vCPUs (AMD EPYC).", "rev-vdW-DF2 search for a saddle and its ends in our DFT code, with the learned potential PET-MAD choosing the steps, 2 runs (92 atoms): 976 to 4,283 s each on 16 vCPUs (AMD EPYC).", "rev-vdW-DF2 relaxation of a slab in our DFT code (87 atoms): 36 s on 16 vCPUs (AMD EPYC).", "rev-vdW-DF2 single point on a slab in our DFT code, with a search for lower electronic states, 3 runs (87 to 92 atoms): 43 to 578 s each on 16 vCPUs (AMD EPYC).", "r²SCAN+rVV10 single point on a slab in our DFT code, with a search for lower electronic states, 2 runs (87 to 92 atoms): 173 to 309 s each on 16 vCPUs (AMD EPYC).", "optB88-vdW single point on a slab in our DFT code, with a search for lower electronic states, 2 runs (87 to 92 atoms): 72 to 106 s each on 16 vCPUs (AMD EPYC).", "RPBE single point on a slab in our DFT code, with a search for lower electronic states, 2 runs (87 to 92 atoms): 53 to 67 s each on 16 vCPUs (AMD EPYC).", "searches for saddles and their ends with a learned potential, and not DFT (92 atoms): 14 s on one shared H100.", "rev-vdW-DF2 force constants of an adsorbate by finite differences in our DFT code (92 atoms): 831 s on 16 vCPUs (AMD EPYC)."]}